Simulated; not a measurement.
{"conductor": "Ta (bcc)", "boundary": "Σ17 (410)[001] symmetric tilt boundary", "disorientation_deg": 28.1, "series": ["The resistance of grain boundaries in Ta (bcc): symmetric tilt about [001]", "The resistance of the Σ17 (410)[001] symmetric tilt boundary in cubic conductors"], "method": "Landauer transmission at zero bias between two semi-infinite perfect crystals, from plane-wave PAW DFT in our DFT code, in r²SCAN, PBEsol, LAK (the meta-GGA of Lebeda, Aschebrock and Kümmel) and PBEsol+SOC (with spin–orbit coupling), all on one structure. The junction's potential comes from a slab of 120 atoms, with about 15 Å or more of each crystal, k-points that span 38 Å or more, a Gaussian smearing of 0.1 eV and no search for lower electronic states. Each crystal's potential comes from a bulk run of its own. The plane waves fade out smoothly around 330 eV in r²SCAN, 300 eV in PBEsol, 570 eV in LAK and 300 eV in PBEsol+SOC. The conductance per area, G, is averaged over the electrons' energies at 300 K, with the atoms at rest, and is summed over 208 inequivalent k-points in r²SCAN, which the program refined. With G₁ and G₂ the perfect crystals' ballistic conductances, the specific resistance is 1/G − (1/G₁ + 1/G₂)/2, a formula that takes the arriving electrons' directions to be randomised. 1 fΩ m² is 10⁻¹⁵ Ω m². In r²SCAN, PBEsol, LAK and PBEsol+SOC we left out the program's second self-consistent run, at 300 K and on refined k-points.", "structure_found_by": "The clean boundary is flat, ordered and at 0 K. 1,112 trials on interatomic potentials, ranked by the learned potential PET-MAD, proposed its forms. r²SCAN relaxed the best in a periodic bicrystal, whose boundaries are about 13 Å apart, and this is the lowest that ended soundly, or the simplest that ties with it. It was then set between two perfect crystals at r²SCAN's lattice, which were held at the offset of that bicrystal's grains, and r²SCAN relaxed the 19 Å between them again, in a slab with about 7 Å or more of each.", "tests": "On 15 ordered grain boundaries in 11 conductors, 25 Å of each crystal in the slab changed the resistance by at most 0.5%. Relaxing a region about 10 Å thicker around each of those boundaries changed its resistance by at most 2%. As a second code, SIESTA with TBtrans repeated 200 of our smaller ordered boundaries in PBEsol, on the same structures and by the same formula. Of those, 95 had a guest, and 183 were drawn at random. It gave no result on 2 more. Our DFT code's whole resistance differed from SIESTA's by a median 1.3%, and by at most 20%.", "lab_check": "This method missed its lab check. As a share of what measured polycrystals show for each boundary crossed, which is itself uncertain by up to twofold, the median resistance of clean coincidence boundaries was about 90% in Al, 20% in Cu and 20% in Ni. Against less certain measurements it was about 50% in Au and 80% in Mo. Aluminium's coherent twin resisted 9 times as much as in its one measurement, in each of two programs. Earlier studies by this method missed too, as real boundaries in bulk metals resisted more than the calculated ones.", "results": {"r²SCAN": {"specific_resistance_fOhm_m2": 0.619, "conductance_per_fOhm_m2": 0.8438, "perfect_crystal's_ballistic_conductance_per_fOhm_m2": 1.77, "percent_of_channels_reflected": 52.2, "program's_estimate_of_the_k_sum's_error_in_the_conductance_percent": 0.7}, "PBEsol": {"specific_resistance_fOhm_m2": 0.581, "conductance_per_fOhm_m2": 0.8828, "perfect_crystal's_ballistic_conductance_per_fOhm_m2": 1.81, "percent_of_channels_reflected": 51.3, "program's_estimate_of_the_k_sum's_error_in_the_conductance_percent": 0.7}, "LAK": {"specific_resistance_fOhm_m2": 0.677, "conductance_per_fOhm_m2": 0.7863, "perfect_crystal's_ballistic_conductance_per_fOhm_m2": 1.68, "percent_of_channels_reflected": 53.2, "program's_estimate_of_the_k_sum's_error_in_the_conductance_percent": 0.7}, "PBEsol+SOC": {"specific_resistance_fOhm_m2": 0.592, "conductance_per_fOhm_m2": 0.8722, "perfect_crystal's_ballistic_conductance_per_fOhm_m2": 1.8, "percent_of_channels_reflected": 51.7, "program's_estimate_of_the_k_sum's_error_in_the_conductance_percent": 0.8}}, "range_across_methods_as_percent_of_their_mean": 15.5, "resistivity_that_one_such_boundary_across_a_line_every_10_nm_would_add_uOhm_cm": {"r²SCAN": 6.19, "PBEsol": 5.81, "LAK": 6.77, "PBEsol+SOC": 5.92}, "copper_calculated_likewise": {"boundary": "Σ5 (210)[001] symmetric tilt boundary", "specific_resistance_fOhm_m2": {"r²SCAN": 0.142, "PBEsol": 0.14, "LAK": 0.146}, "this_boundary's_over_that": {"r²SCAN": 4.4, "PBEsol": 4.1, "LAK": 4.6}}, "the_boundary": {"about": "In r²SCAN, for the clean boundary in the periodic bicrystal. A bond joins atoms within 3.99 Å. An atom is disturbed if its neighbours lie, as a root mean square, over a tenth of the shortest bond from their places in either grain.", "lattice_constants_A": [3.305, 3.305, 3.305], "energy_J_m2": 1.484, "excess_volume_A3_per_A2": 0.18, "repeat's_area_A2": 45.0, "the_boundary's_plane_is": "a glide plane", "disturbed_atoms_per_nm2": 26.6, "net_bonds_missing_per_nm2": 13.3, "shortest_distances_A": {"bicrystal": {"Ta–Ta": 2.64}, "bulk": {"Ta–Ta": 2.86}}}, "its_electrons": {"method": "r²SCAN", "percent_reflected_at_0.15_eV_below_the_Fermi_level_at_it_and_0.15_eV_above": [54, 52, 52], "least_and_most_Bader_charge_e": {"between_the_crystals": {"Ta": [-0.43, 0.15]}, "in_the_lower_crystal": {"Ta": 0.0}}}, "structure": {"repeat_in_the_plane_A": [[3.3048, 0.0, 0.0], [0.0, 13.6261, 0.0]], "lower_crystal": {"fills_the_heights_below_A": 3.297, "vectors_A": [[3.3048, 0.0, 0.0], [0.0, 13.6261, 0.0], [-1.6524, 5.21, 0.4008]], "atoms_A": [["Ta", 1.652, 3.407, 6.303]]}, "atoms_between_A": [["Ta", 0.0, 7.823, 3.497], ["Ta", 1.652, 13.016, 3.898], ["Ta", 0.0, 4.608, 4.29], ["Ta", 1.652, 9.825, 4.693], ["Ta", 0.0, 1.395, 5.087], ["Ta", 1.652, 6.612, 5.5], ["Ta", 0.0, 11.822, 5.921], ["Ta", 1.652, 3.415, 6.283], ["Ta", 0.0, 8.617, 6.712], ["Ta", 1.652, 0.199, 7.12], ["Ta", 0.0, 5.43, 7.509], ["Ta", 1.652, 10.624, 7.922], ["Ta", 0.0, 2.22, 8.274], ["Ta", 1.652, 7.408, 8.718], ["Ta", 0.0, 12.616, 9.124], ["Ta", 1.652, 4.155, 9.475], ["Ta", 0.0, 9.446, 9.896], ["Ta", 1.652, 1.152, 10.254], ["Ta", 0.0, 6.051, 10.652], ["Ta", 1.652, 11.309, 11.225], ["Ta", 0.0, 3.167, 11.759], ["Ta", 1.652, 8.277, 11.812], ["Ta", 0.0, 13.383, 11.971], ["Ta", 0.0, 6.57, 13.242], ["Ta", 1.652, 1.464, 13.401], ["Ta", 0.0, 9.98, 13.454], ["Ta", 1.652, 4.496, 13.987], ["Ta", 0.0, 12.864, 14.56], ["Ta", 1.652, 7.965, 14.959], ["Ta", 0.0, 2.633, 15.317], ["Ta", 1.652, 10.968, 15.738], ["Ta", 0.0, 5.803, 16.089], ["Ta", 1.652, 0.595, 16.495], ["Ta", 0.0, 9.033, 16.939], ["Ta", 1.652, 3.811, 17.29], ["Ta", 0.0, 12.243, 17.703], ["Ta", 1.652, 7.012, 18.093], ["Ta", 0.0, 1.804, 18.501], ["Ta", 1.652, 10.228, 18.93], ["Ta", 0.0, 5.009, 19.291], ["Ta", 1.652, 13.425, 19.713], ["Ta", 0.0, 8.208, 20.126], ["Ta", 1.652, 3.012, 20.52], ["Ta", 0.0, 11.421, 20.923], ["Ta", 1.652, 6.203, 21.314], ["Ta", 0.0, 1.01, 21.715]], "upper_crystal": {"fills_the_heights_above_A": 21.915, "vectors_A": [[-3.3048, 0.0, 0.0], [0.0, -13.6261, 0.0], [1.6524, -5.21, 0.4008]], "atoms_A": [["Ta", 1.652, 10.22, 18.909]]}}, "run_times": ["r²SCAN relaxation between two leads, in our DFT code (80 atoms): 19 s on one H100.", "r²SCAN transmission in our DFT code (120 atoms): 74 s on one H100.", "PBEsol transmission in our DFT code (120 atoms): 62 s on one H100.", "LAK transmission in our DFT code (120 atoms): 95 s on one H100.", "PBEsol+SOC transmission in our DFT code (120 atoms): 321 s on one H100."]}